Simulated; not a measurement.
{"formula": "CaNi2Si2", "space_group": "I4/mmm", "property": "core-level shift in X-ray photoemission", "of": {"line": "Ni 2p", "reference": "NiAl, in space group 221"}, "method": {"name": "r²SCAN without spin–orbit coupling, with a core electron lifted to the Fermi level on one atom in a supercell of 40 atoms, and the valence electrons relaxed (ΔSCF). Our own script subtracts the reference crystal's result", "program": "VASP 6.6.1", "known_error": "In our tests on 43 lines of metals it missed the measured shifts by 0.3 eV on average, and Pd's and Pt's in intermetallics were about 0.6 too high."}, "notes": ["A positive shift is a higher binding energy than the reference's. The initial-state part is from the level's depth in the ground state, and the screening part is positive where the hole is screened less well than in the reference. Satellites, vibrations and surfaces are left out.", "The level's depth is from the crystal's own cell, and the screening part from two runs of the supercell with the same settings, with the hole and without. There the hole's atom is a species of its own, and the others may have softer PAW files.", "The reference was calculated at its measured structure."], "values": {"binding_energy_from_the_fermi_level_eV": 852.76, "binding_energy_shift_eV": -0.04, "initial_state_part_eV": 0.11, "screening_part_eV": -0.15, "counted_from": "the Fermi level", "reference_counted_from": "the Fermi level"}, "structure": {"cell": {"a": 3.96, "c": 9.65}, "sites": [["Ca", "2a", 0, 0, 0], ["Ni", "4d", 0, 0.5, 0.25], ["Si", "4e", 0, 0, 0.369]], "relaxed_in": "r²SCAN", "starting_structure": "a calculated one from the Materials Project"}, "ground_state": {"method": "r²SCAN", "program": "our DFT code", "energy_above_hull_meV_per_atom": 0, "magnetic_order": "none"}, "run_times": {"this_property": ["VASP, r²SCAN ground state with its core levels, 2 runs: 33 s (2 atoms, 8,788 k-points) and 40 s (5 atoms, 1,125 k-points) on 16 vCPUs.", "VASP, r²SCAN ΔSCF core-level binding energy from a ground state and a core-hole run, 2 runs: 3.7 min (32 atoms, 4×4×4 k-mesh) and 9.0 min (40 atoms, 36 k-points) on 16 vCPUs (AMD EPYC).", "Together these used 3.7 vCPU-hours.", "Its runs, timed or not, include those on its reference."]}}